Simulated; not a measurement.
{"step": "TiBr4* → TiBr3* + Br*", "covered_by": "Br*, 10 in the cell, or 7.1 a nm²", "face": "Al₃Ti(110)", "about": "Part of a network of reactions for the thermal atomic layer deposition of Al3Ti on itself. The slab was cut from the crystal at rev-vdW-DF2's lattice (a = 3.833, c = 8.610 Å), and is 8.1 Å thick, with its lowest 57% of atoms held and Al outermost. In rev-vdW-DF2 it had the lowest surface energy of 23 endings of 9 low-index faces that aren't polar, each in its smallest cell, at chemical potentials midway between those of the film's equilibria with its two neighbouring solids. In rev-vdW-DF2's tests of this slab with Cl, CO and an adatom, a finer k-mesh than the energies' moved an energy of adsorption by up to 0.03 eV (1.9%), a wider cell (where the site was the same) by 0.007 eV (0.5%), and more held layers by 0.07 eV (4.5%), where the percentages are of those energies' mean size.", "method": "Plane-wave PAW DFT in our DFT code. rev-vdW-DF2 made the structures and vibrations, from starts that learned potentials proposed, and r²SCAN+rVV10, optB88-vdW and RPBE are single points on those structures. optB88-vdW is close kin to rev-vdW-DF2, so their agreement shows little. RPBE has no dispersion, so it binds large fragments too weakly, to the slab and to each other. A star marks what is adsorbed. Energies are electronic, with no zero-point energy unless they say so. PET-MAD ran with D3 dispersion. The slab is Al66Ti18, with its lowest 48 atoms held, in a cell of 1.40 nm² by 30 Å, with a dipole correction. Its k-mesh is 2×2 shifted for structures and 3×3 shifted for energies, which are extrapolated from a Gaussian smearing of 0.2 eV. Each energy had a search for lower electronic states. rev-vdW-DF2's also tested for a magnet, and the other methods have spin only where it found one. In a bond or a structure the slab's atoms are marked (s) and the layer's (l), and z is from the slab's highest atom under the layer alone. Atoms count as bonded within 1.22 times the sum of their covalent radii plus 0.1 Å, and hollows of different stacking aren't told apart. Wavenumbers are with the slab held still, so by the reduced mass the stretch of a bond to one of its atoms is too low, by up to about half where that atom is much the lighter. The layer is held still too, so the stretch of a heavy atom's bond to one of its light atoms can be several times too low. The layer's copies are spectators, and whatever the equation names is added to them. Every structure has that same count, which stay whole on the slab but are arranged anew, and its energy is taken against the layer alone, as its own search arranged it, which needn't be the lowest way. What is added can squeeze the spectators into the rest of a small cell, which can cost more than on a wide face at this coverage. Only a metal atom that is added, bare or in a complex, may bond to spectators, and not if one of its ligands is their like. Any other bond to one counts as another species, and so as another step. Whether such a layer would form, or last at a process's temperature, isn't tested here. Each reactant and product is at its lowest found, in a cell of its own with the whole layer. But TiBr4* was sought by landing the free molecule, so a lower form may lie behind a barrier. A path may pass through such a form, and the values still count from the given one.", "the_layer_alone_in_rev-vdW-DF2": {"copies_by_their_bonds": {"Br to 2 Al": 4, "Br to 2 Al and 1 Ti": 3, "Br to 1 Al": 3}, "it_rebuilds_the_face": "It moves atoms of the slab by up to about 1.6 Å."}, "search": "The learned potential PET-MAD began 36 scans and 80 guesses with the bonds half made, tried tops in 64 further arrangements of the spectators, and refined the lowest.", "known_errors": ["Against 15 barriers of small molecules on Ru, Rh, Ir and NiAl, derived from measurements (three are those of functionals that match molecular beams, one of them RPBE), the mean absolute error was 0.41 eV (46% of the mean size) in rev-vdW-DF2, 0.50 (55%) in r²SCAN+rVV10, 0.35 (39%) in optB88-vdW and 0.16 (18%) in RPBE. On average rev-vdW-DF2 put the 7 from the gas 0.56 eV (77%) too low, the 5 splittings on the surface 0.29 eV (31%) too low and the 3 recombinations 0.28 eV (22%) too high. In rev-vdW-DF2, 29 differences between them of over 0.2 eV (0.87 on average) were 58% off, and 86% had the right sign. So rev-vdW-DF2 missed our pass mark (0.2 eV and 25%, with differences under 50% off and 85% right in sign). RPBE met it. Trends between faces are barely tested. No measured case had a halogen, a precursor or a large ligand, or was on Mo or a silicide.", "In all 26 whole reactions that were checked against tabulated enthalpies (of metal halides, carbonyls and RuO₄), all four methods put the way from the gaseous precursor to the film too far uphill, by a mean 1.6 to 1.9 eV a molecule (47% to 57% of the mean size). Their spread doesn't show this error, and how it's shared among the steps is unknown.", "That check is of clean faces. Among spectators only two values were checked, water's binding among O on Ru and CO's barrier to burning among O on Rh (with 0.44 of a layer, against the measured 0.5), and the mean absolute error was 0.18 eV (20% of the mean size) in rev-vdW-DF2, 0.33 (37%) in r²SCAN+rVV10, 0.18 (21%) in optB88-vdW and 0.27 (30%) in RPBE. These are too few for a pass.", "A lower arrangement may exist. A fragment that is no step's reactant has seldom had such a start.", "Of 161 random states and tops on covered faces, a search twice as long from another seed found one lower by over 0.1 eV for 29 (18%), by 1.12 eV at most, and only a higher one for 25. It found one for 1 of the 2 that had none.", "In 14 random cases with no spin in the narrower cells, VASP's r²SCAN+rVV10 gave the saddles' heights over their two ends within 0.008 eV of this program's on average (1.0% of their mean size), and 0.04 eV at worst."], "outcome": "Its barrier is unknown, which doesn't show that the step is slow. The search with the potential found no path from these reactants to these products. That may mean that the layer leaves it no room or reacts with it, or only that the search failed.", "notes": ["TiBr4* is bound differently on the clean face (Ti to 4 Al and 1 Ti; Br to 1 Al (×4)), so the two faces' values are of unlike states."], "doubts": ["Some of these results are doubtful; see the notes after them."], "notes_on_the_results": {"doubts": ["TiBr4*, with the layer, moves an atom of the slab by about 1.56 Å, so it doesn't simply lie on the face as that was cut.", "TiBr4* on the clean face has a moment in r²SCAN+rVV10 that differs from rev-vdW-DF2's by over 2 μB, so that energy may include the slab's own magnetism.", "TiBr4* on the clean face had the program's warning on its electronic state: unconfirmed state."]}, "run_times": ["a search for a fragment's layers with the learned potential PET-MAD (102 atoms): 3,345 s on 16 vCPUs (AMD EPYC).", "anneals by molecular dynamics, and relaxations with a learned potential, and not DFT (94 atoms): 124 s on one shared H100.", "relaxations with a learned potential, and not DFT (94 atoms): 1 s on one shared H100.", "rev-vdW-DF2 relaxation of a slab in our DFT code, 4 runs (94 atoms): 75 to 216 s each on 16 vCPUs (AMD EPYC).", "rev-vdW-DF2 single point on a slab in our DFT code, with a search for lower electronic states (94 atoms): 284 s on 16 vCPUs (AMD EPYC).", "a search for a fragment's poses with the learned potential PET-MAD (89 atoms): 945 s on 16 vCPUs (Intel Xeon).", "a search for a step's saddles with the learned potential PET-MAD, 2 runs (89 to 99 atoms): 1,048 to 1,353 s each on 16 vCPUs (AMD EPYC, Intel Xeon).", "a search for a fragment's poses among spectators with the learned potential PET-MAD (99 atoms): 998 s on 16 vCPUs (AMD EPYC)."]}